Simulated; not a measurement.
{"formula": "SrCaZnSbP", "space_group": "Cmc2_1", "property": "refractive index and optical absorption", "method": {"name": "r²SCAN+rVV10 by independent particles, moved to HSE06's gap, without excitons, local fields, phonons or spin–orbit coupling", "program": "dft", "known_error": "In our tests on 54 crystals with direct gaps over 1.2 eV, it missed the refractive index measured below the gap by 3% on average, while Abbe numbers were about a quarter too high, and absorption near the edge was often only half the measured."}, "notes": ["If p, d or f levels of Sb form a band edge, spin–orbit coupling mixes them, which can brighten a weak or forbidden transition, though not one that parity forbids, and can shrink the spread between polarisations.", "Coordinates of k are in the reciprocal axes of the conventional cell."], "caution": "Some of these results are doubtful; see the notes after them.", "structure": {"cell": {"a": 4.272, "b": 17.81, "c": 7.123}, "sites": [["Sr", "4a", 0, 0.0093, 0], ["Ca", "4a", 0, 0.1915, 0.2372], ["Zn", "4a", 0, 0.3642, 0.0627], ["Sb", "4a", 0, 0.1708, 0.7522], ["P", "4a", 0, 0.4225, 0.7712]], "relaxed_in": "r²SCAN+rVV10", "starting_structure": "a calculated one from the Open Quantum Materials Database"}, "values": {"refractive_index_at_long_wavelengths": 2.99, "electronic_permittivity": 8.92, "refractive_index_at_589_nm": 3.68, "refractive_index_at_589_nm_by_polarisation": {"along a": 3.93, "along b": 3.54, "along c": 3.58}, "birefringence_at_long_wavelengths": 0.217, "birefringence_at_589_nm": 0.394, "abbe_number": null, "onset_of_direct_absorption_at_1_per_μm_eV": 1.92, "onset_above_band_gap_eV": 1.27, "onset_of_direct_absorption_at_10_per_μm_eV": 2.33, "direct_absorption_at_589_nm_per_μm": 5.5, "efficiency_of_an_ideal_solar_cell_0.5_μm_thick_by_direct_absorption_percent": 6.4}, "ground_state": {"method": "r²SCAN+rVV10", "program": "dft", "energy_above_hull_meV_per_atom": 55, "magnetic_order": "none"}, "notes_on_the_results": {"notes": ["Every transition is moved up by 0.35 eV, which makes the least direct gap 1.38 eV, as in HSE06. The band gap in HSE06 is 0.65 eV, and without phonons nothing is absorbed between the two.", "The transition across r²SCAN+rVV10's least direct gap, at a point near k = (0, 0.17, 0), is forbidden or nearly so: its Kane energy 2|p|²/m is under 0.01 eV. The first transition at that point whose mean Kane energy is 1 eV or more lies 0.88 eV higher.", "Direct absorption that is under 1 per μm, but can still matter in a thick piece, begins at the least direct gap of 1.38 eV.", "Some polarisation reaches 1 per μm at 1.78 eV, and at 2.00 eV all of them do, a spread of 0.21 eV. By axis, it is first reached at 1.78 eV along a, 2.00 eV along b and 1.94 eV along c.", "Up to 8 eV, the mean ε₂, smoothed, has a peak of 15 at 3.3 eV.", "Light of 589 nm lies above the direct gap, so the index there is the real part of a complex one, which we haven't tested and which can change fast with the wavelength. The mean index rises by 0.4288 from 656 to 486 nm, for an Abbe number of 6.3, which doesn't count, since the crystal absorbs at or near those wavelengths.", "Sunlight (AM1.5G) offers 61.1 mA/cm² above the band gap of 0.65 eV, of which a film 500 nm thick on a mirror, with no reflection at its front, absorbs 19.7 by direct transitions. With only the radiative loss of a perfect absorber with that gap, a film's efficiency would be 6.4%. With so indirect a gap a real film also absorbs with a phonon's help, as silicon does, and could be far more efficient.", "The onsets share the error of HSE06's gap. In our tests on 27 semiconductors to which it gave under 1 eV, HSE06 missed the measured gap by 0.2 eV on average.", "The remaining notes are on the crystal's structure and ground state.", "In r²SCAN+rVV10, a gap as narrow as this crystal's is often half the real one, or less."]}, "run_times": {"this_property": ["HSE06 single point with band energies (10 atoms, 80 k-points, bands at 2 k-points): 49 s on 16 vCPUs (AMD EPYC).", "r²SCAN+rVV10 single point with independent-particle optics, 2 runs (10 atoms, 120 k-points): 43 s (1 k-point for the optics, 36 empty bands) and 8.0 min (69 empty bands) on 4 vCPUs (AMD EPYC).", "Together these used 48 vCPU-minutes."]}}